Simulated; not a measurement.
{"formula": "SrAu2P4", "space_group": "Fddd", "property": "Mössbauer parameters", "of": {"nucleus": "197Au"}, "method": {"name": "r²SCAN", "program": "dft", "known_error": "Those of linear gold(I) were 11 to 38% too small, and those of square-planar gold(III) up to 1.9 mm/s off, most of all where the measured one is near zero."}, "notes": ["Spin–orbit coupling is left out, which can move the gradients at and beside Au. In our tests it moved some heavy elements' by next to nothing, and Bi's in Bi₂Se₃ by over half.", "The line was fitted to shifts from −1.47 to +2.45 mm/s, so one outside that range may be further off."], "caution": "The crystal's structure or ground state is in some doubt; see the notes after the results.", "values": {"sites": {"Au": {"isomer_shift_mm_per_s": null, "quadrupole_splitting_mm_per_s": -8.06, "Vzz_1e21_V_per_m2": -75.8, "asymmetry": 0.1, "Vzz_axis": "towards a neighbouring P"}}}, "structure": {"origin_choice": 2, "cell": {"a": 6.182, "b": 9.184, "c": 21.999}, "sites": [["Sr", "8a", 0.125, 0.125, 0.125], ["Au", "16g", 0.125, 0.125, 0.2949], ["P", "32h", 0.0551, 0.014, 0.5476]], "relaxed_in": "r²SCAN", "starting_structure": "a calculated one, made by putting other elements into a structure from the Materials Project or the Crystallography Open Database and relaxing it with the learned potential PET-OMat"}, "ground_state": {"method": "r²SCAN", "program": "dft", "energy_above_hull_meV_per_atom": 22, "magnetic_order": "none"}, "notes_on_the_results": {"notes": ["The parameters are for atoms at rest. Velocities are for the γ ray of 77.3 keV. The splitting has the sign of eQVzz, for the ground level's tabulated quadrupole moment Q of +547 mb (Stone, IAEA, INDC(NDS)-0833, 2021).", "At Au the isomer shift comes out as +5.66 mm/s.", "By Löwdin's projections in the DFT code, Au's d orbitals hold 9.64 electrons, and dxy + dx²−y² − (dxz + dyz)/2 − dz² is +0.21, with z along the axis of Vzz. These counts move charge from anions to cations, so they compare only between sites with like neighbours, and to about 0.03 electron. A positive imbalance makes Vzz more positive, but uneven p orbitals, which aren't counted, often outweigh it.", "The isomer shift is against a source in Pt, from the density at the nucleus by a straight line that is fitted to the measured shifts of 12 sites. It misses those by nearly a fifth of their range, so the shift isn't given as a value.", "The remaining notes are on the crystal's structure and ground state.", "In r²SCAN, a gap as narrow as this crystal's is often half the real one, or less."]}, "run_times": {"this_property": ["r²SCAN single point with electric field gradients (14 atoms, 135 k-points): 20 s on 4 vCPUs (Intel Xeon).", "r²SCAN single point (14 atoms, 135 k-points): 26 s on 4 vCPUs (AMD EPYC).", "Together these used 3.1 vCPU-minutes."]}}